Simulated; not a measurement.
{"formula": "PrZn2", "space_group": "Imma", "property": "relaxed structure and formation energy", "method": {"name": "r²SCAN", "program": "our DFT code", "known_error": "On compounds of trivalent lanthanides with 4f in the core in our tests, it missed measured volumes by 1.5% and five formation enthalpies by 0.1 eV per atom on average. Its competing phases and elements may have used one too. Put on one zero, their energies agreed within 0.13 meV per atom in nine of ten, but about one magnetic run in fifty ended in another state."}, "notes": ["A learned potential took the relaxation's first steps, and DFT finished it. No distortion of lower symmetry was looked for, except any that an order of spins or orbitals brings, so the crystal may be unstable against one.", "The hull is built from a list of measured and predicted phases of these elements, in the same method. Most of those were relaxed by a learned potential and then loosely by DFT, which in a few left the potential's cell as it was.", "The states at the Fermi level are averaged over about 0.1 eV.", "The formation energy is relative to double hcp Pr and hcp Zn.", "Pr is calculated as trivalent, with its 4f electrons held in the core, so their moment and levels are left out. Its PAW file is pslibrary's, regenerated with an added f projector that was set by agreement with VASP.", "Holding 4f in the core leaves false steps in formation energy from one lanthanide to the next. The energy above the hull mostly cancels these steps. A frozen 4f shell overstates the lanthanides' contraction. In our r²SCAN tests against measured cells, insulators' volumes were typically 2% too large with Pr or Nd and 1 to 2% too small with Dy to Tm, against 0.5% too large with Y, La or Lu."], "values": {"formation_energy_eV_per_atom": -0.395, "energy_above_hull_meV_per_atom": 0, "band_gap_eV": 0.0, "states_at_fermi_level_per_eV_per_atom": 0.82, "unenhanced_sommerfeld_coefficient_mJ_per_K2_per_mol_of_atoms": 1.93, "density_g_per_cm3": 6.99, "volume_Å3_per_atom": 21.51, "magnetic_order_without_4f_moments": "none", "dimensions_of_bonding": 3, "is_polar": false, "nearest_neighbours_Å": {"Zn–Zn": 2.61, "Pr–Zn": 3.11}, "neighbours": {"Pr": "12 Zn at 3.11 to 3.39 Å and 4 Pr (2 at 3.81 and 2 at 3.89 Å)", "Zn": "4 Zn (1 at 2.61, 2 at 2.63 and 1 at 2.89 Å) and 6 Pr at 3.11 to 3.39 Å"}, "lowest_mixture_of_other_formulas": [{"formula": "Pr3Zn8", "space_group": "Immm", "share_of_atoms": 0.733, "formation_energy_eV_per_atom": -0.363, "structure_is_from": "Alexandria"}, {"formula": "PrZn", "space_group": "Pm-3m", "share_of_atoms": 0.267, "formation_energy_eV_per_atom": -0.323, "structure_is_from": "the Materials Project"}], "energy_above_that_mixture_meV_per_atom": -43}, "structure": {"cell": {"a": 4.597, "b": 7.521, "c": 7.465}, "sites": [["Pr", "4e", 0, 0.25, 0.0399], ["Zn", "8h", 0, 0.058, 0.6646]], "relaxed_in": "r²SCAN", "before_relaxation": {"source": "a calculated one from the Materials Project", "space_group": "Imma", "cell": {"a": 4.603, "b": 7.541, "c": 7.417}, "sites": [["Pr", "4e", 0, 0.25, 0.0427], ["Zn", "8h", 0, 0.0603, 0.6645]]}}, "notes_on_the_results": {"notes": ["Only estimates put some other structures of this formula higher, so one may still be lower. They rest partly on a stored DFT result in VASP's r²SCAN, shifted by a fit to the scale of our DFT code's r²SCAN, and partly on a structure that a learned potential relaxed, and DFT didn't. The nearest are in space groups P6/mmm and Fd-3m, and are estimated to lie about 20 and 70 meV per atom higher.", "The relaxed crystal is itself among the listed phases, one from the Materials Project, and the Materials Project or the COD lists a sample in its space group.", "No lower state came from starting with parallel or opposed spins."]}, "run_times": {"relaxation_and_ground_state": ["The learned potential PET-OMat, first guess at the structure, which DFT may not use (6 atoms): 8 s on 4 vCPUs (Intel Xeon).", "Our DFT code, r²SCAN single point, 9 runs: from 7 s (6 atoms, 256 k-points, light settings) to 20 s (12 atoms, 128 k-points, spin-polarised, light settings) on 4 vCPUs (AMD EPYC), summing to 1.9 min.", "Our DFT code, r²SCAN single point, 2 runs (12 atoms, 128 k-points, spin-polarised, light settings): 8 to 9 s each on 16 vCPUs (AMD EPYC).", "Our DFT code, r²SCAN relaxation (6 atoms, 288 k-points, 6 steps): 13 s on 4 vCPUs (AMD EPYC).", "Our DFT code, r²SCAN single point with band energies (6 atoms, 360 k-points, bands at 317 k-points): 7 s on 16 vCPUs (AMD EPYC).", "Together these used 15 vCPU-minutes."]}}